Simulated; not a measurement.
{"formula": "MgMoF5", "space_group": "C2/c", "property": "refractive index and optical absorption", "method": {"name": "r²SCAN+U by independent particles, moved to HSE06's gap, without excitons, local fields, phonons or spin–orbit coupling", "program": "dft", "known_error": "We have no test on magnets, and in our tests on 54 other crystals with direct gaps over 1.2 eV, it missed the refractive index measured below the gap by 3% on average."}, "notes": ["In a magnet one shift for all transitions is crude, and those within an ion's own shell, which colour many such crystals, are missing.", "The onsets share the error of HSE06's gap. In our one test on a magnet of a 4d or 5d metal HSE06's gap was about 2 eV wider than the measured one, and in 44 magnetic insulators of 3d metals it missed by 0.7 eV on average.", "Coordinates of k are in the reciprocal axes of the conventional cell.", "The remaining notes are on the crystal's structure and ground state.", "The gap in r²SCAN+U may be too narrow, but a U on Mo or W can also open a gap in a crystal that is really a metal.", "r²SCAN+U can choose the wrong magnetic order, or give one to a crystal that really has none."], "caution": "Some of these results are doubtful; see the notes after them.", "structure": {"cell": {"a": 8.637, "b": 6.405, "c": 7.533, "beta": 115.15}, "sites": [["Mg", "4e", 0, 0.4783, 0.25], ["Mo", "4a", 0, 0, 0], ["F", "4e", 0, 0.1427, 0.25], ["F", "8f", 0.0198, 0.3112, 0.9488], ["F", "8f", 0.243, 0.4543, 0.3557]], "relaxed_in": "r²SCAN+U (U = 2.7 eV on Mo)", "starting_structure": "a calculated one from the Alexandria database"}, "values": {"refractive_index_at_long_wavelengths": 1.53, "electronic_permittivity": 2.34, "refractive_index_at_589_nm": 1.54, "refractive_index_at_589_nm_by_polarisation": {"at 21° from c": 1.53, "at 46° from a": 1.54, "along b": 1.56}, "birefringence_at_long_wavelengths": 0.023, "birefringence_at_589_nm": 0.023, "abbe_number": 55, "onset_of_direct_absorption_at_1_per_μm_eV": 4.63, "onset_above_band_gap_eV": 0.67, "onset_of_direct_absorption_at_10_per_μm_eV": 7.65, "direct_absorption_at_589_nm_per_μm": 0, "efficiency_of_an_ideal_solar_cell_0.5_μm_thick_by_direct_absorption_percent": 0.0}, "ground_state": {"method": "r²SCAN+U", "program": "dft", "energy_above_hull_meV_per_atom": 69, "magnetic_order": "antiferromagnetic"}, "notes_on_the_results": {"notes": ["Every transition is moved down by 0.27 eV, which makes the least direct gap 4.02 eV, as in HSE06. The band gap in HSE06 is 3.97 eV, and without phonons nothing is absorbed between the two.", "The transition across r²SCAN+U's least direct gap, at the zone-boundary point k = (1, 0, 0), is forbidden or nearly so: its Kane energy 2|p|²/m is under 0.01 eV. No transition at that point up to 3.0 eV higher has a mean Kane energy of 1 eV.", "Direct absorption that is under 1 per μm, but can still matter in a thick piece, begins at the least direct gap of 4.02 eV.", "Some polarisation reaches 1 per μm at 4.58 eV, but from 5.39 to 5.71 eV none does, and only at 7.12 eV do they all. The first polarisation lies at 8° from c and the last along b, 90° apart. In between, the strongest absorption falls back to 0.10 per μm, at 4.78 eV.", "Up to 11 eV, the mean ε₂, smoothed by 0.1 eV, has peaks of 0.24 at 5.0 eV, 0.16 at 6.4 eV, 2.0 at 8.0 eV and 2.9 at 10.1 eV.", "A weaker band lies below the main absorption, and the onset at 1 per μm may be either's.", "The remaining notes are on the crystal's structure and ground state.", "In rougher runs, whose k-points may differ, another magnetic order lies only 2.4 meV per Mo above the one that is given, and has a gap in r²SCAN+U that is about 0.3 eV narrower."]}, "run_times": {"this_property": ["HSE06 single point with band energies (14 atoms, 45 k-points, bands at 8 k-points, spin-polarised): 32 s on 16 vCPUs (AMD EPYC).", "PBEsol+U single point (14 atoms, 16 k-points, spin-polarised): 9 s on 4 vCPUs (AMD EPYC).", "HSE06 single point (14 atoms, 45 k-points, spin-polarised): 34 s on 16 vCPUs (AMD EPYC).", "r²SCAN+U single point with independent-particle optics (14 atoms, 245 k-points, 111 bands, k·p interpolation between the k-points, spin-polarised): 66 s on 16 vCPUs (AMD EPYC).", "r²SCAN+U single point with independent-particle optics (14 atoms, 245 k-points, 1 k-point for the optics, 35 empty bands, spin-polarised): 65 s on 16 vCPUs (AMD EPYC).", "Together these used 53 vCPU-minutes."]}}